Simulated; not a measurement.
{"formula": "BaCaVF6", "space_group": "P-31c", "property": "relaxed structure and formation energy", "method": {"name": "r²SCAN+U (U = 1 eV on V)", "program": "dft", "known_error": "On oxides and halides with a U in our tests, it missed measured formation enthalpies by 0.03 eV per atom and volumes by 1% on average. Its competing phases and elements may have used any of our builds. Put on one zero, their energies agreed within 0.13 meV per atom in nine of ten, but about one magnetic run in fifty ended in another state."}, "notes": ["A learned potential took the relaxation's first steps, and DFT finished it. No distortion of lower symmetry was looked for, except any that an order of spins or orbitals brings, so the crystal may be unstable against one.", "The hull is built from a list of measured and predicted phases of these elements, in the same method. Most of those were relaxed by a learned potential and then loosely by DFT, which in a few left the potential's cell as it was.", "The energies of the metals with a U, and of O₂, F₂ and Cl₂, each have a shift that is fitted to measured formation enthalpies.", "In our tests on fluorides of Cr and Co, the method favoured the metal's higher valence by about 0.2 eV per metal atom, which bears on the energy above the hull.", "The formation energy is relative to bcc Ba, fcc Ca, V's fitted energy and F₂'s fitted energy.", "Our list of phases has no other structure of this formula, so none was compared.", "In our tests on five chlorides and bromides, the gap in r²SCAN with a U was up to 1.5 eV too narrow. We have tested no fluoride, whose gap may be several eV too narrow.", "r²SCAN+U can choose the wrong magnetic order, or give one to a crystal that really has none."], "caution": "Some of these results are doubtful; see the notes after them.", "values": {"formation_energy_eV_per_atom": -3.754, "energy_above_hull_meV_per_atom": 70, "band_gap_eV": 2.3, "gap_is_direct": true, "least_direct_gap_eV": 2.3, "density_g_per_cm3": 3.64, "volume_Å3_per_atom": 17.37, "magnetic_order": "ferromagnetic", "kind_of_order_is_decided_in_this_method": false, "net_moment_μB_per_formula_unit": 3.0, "dimensions_of_bonding": 3, "is_polar": false, "nearest_neighbours_Å": {"V–F": 2.09, "Ca–F": 2.25, "Ba–F": 2.62}, "neighbours": {"Ba": "6 F at 2.62 Å [BaF₆ octahedron, angles 87 to 93°]", "Ca": "6 F at 2.25 Å [CaF₆ octahedron, angles 78 to 95°]", "V": "6 F at 2.09 Å [VF₆ octahedron, angles 85 to 92°]", "F": "1 V at 2.09 Å, 1 Ca at 2.25 Å and 1 Ba at 2.62 Å"}, "shortest_distances_of_other_pairs_Å": {"Ca–V": 3.3}, "lowest_mixture_of_other_formulas": [{"formula": "BaVF4", "space_group": "Cmc2_1", "share_of_atoms": 0.667, "formation_energy_eV_per_atom": -3.607, "structure_is_by_analogy": true}, {"formula": "CaF2", "space_group": "Fm-3m", "share_of_atoms": 0.333, "formation_energy_eV_per_atom": -4.259, "structure_is_from": "the Materials Project"}], "energy_above_that_mixture_meV_per_atom": 70}, "structure": {"cell": {"a": 5.714, "c": 11.057}, "sites": [["Ba", "2b", 0, 0, 0], ["Ca", "2c", "1/3", "2/3", 0.25], ["V", "2d", "2/3", "1/3", 0.25], ["F", "12i", 0.0205, 0.3722, 0.6445]], "relaxed_in": "r²SCAN+U (U = 1 eV on V)", "before_relaxation": {"source": "a calculated one from the Alexandria database", "space_group": "P-31c", "cell": {"a": 5.818, "c": 11.117}, "sites": [["Ba", "2b", 0, 0, 0], ["Ca", "2c", "1/3", "2/3", 0.25], ["V", "2d", "2/3", "1/3", 0.25], ["F", "12i", 0.0182, 0.3709, 0.6441]]}}, "notes_on_the_results": {"notes": ["The lowest orders that were compared lie within 1 meV per magnetic atom of each other, so in this method the crystal would order only below about 10 K, if at all, unless other pairs of spins couple more strongly.", "Through its 6 F, Ba shares corners with 6 Ca and 6 V. Through its 6 F, Ca shares edges with 3 V, and corners with 6 Ba. Through its 6 F, V shares edges with 3 Ca, and corners with 6 Ba.", "The magnetic order is undecided, since the lowest states are too close to rank with confidence.", "The gap depends on the order: in r²SCAN+U and on the same k-points, another state, with opposed spins and no net moment, has a gap that is 0.10 eV wider.", "Occupations of the d shells' natural orbitals, out of 1 for each spin, with U = 1 eV on V: V, majority 1.00 × 3, 0.11 × 2 and minority 0.10 × 2, 0.04 × 2, 0.03.", "The band gap is direct, at Γ. Both edges of the gap belong to the majority spin. The valence bands are as high at M, to within 0.01 eV."]}, "run_times": {"relaxation_and_ground_state": ["The learned potential PET-OMat, first guess at the structure, which DFT may not use (18 atoms): 9 s on 4 vCPUs (AMD EPYC).", "r²SCAN+U single point, 4 runs (18 atoms, 32 k-points): from 9 s (light settings) to 17 s (spin-polarised, light settings) on 4 vCPUs (AMD EPYC), summing to 54 s.", "r²SCAN+U single point, 6 runs (spin-polarised): from 7 s (36 atoms, 16 k-points, light settings) to 15 s (18 atoms, 150 k-points) on 16 vCPUs (AMD EPYC), summing to 69 s.", "r²SCAN+U relaxation (18 atoms, 32 k-points, spin-polarised, 5 steps): 9 s on 16 vCPUs (AMD EPYC).", "r²SCAN+U single point with band energies, 2 runs (18 atoms, 150 k-points, spin-polarised): 15 s (bands at 9 k-points) and 20 s (bands at 36 k-points) on 16 vCPUs (AMD EPYC).", "Together these used 34 vCPU-minutes."]}}